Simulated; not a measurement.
{"series": "N in place of the Ge on the dangling bonds in a stack of SiO₂ on relaxed Si₀.₅Ge₀.₅(001)", "what_changes": "the site", "about": "These values are gathered from the members' own records, and the series may have further members that aren't given here. A pair of members is compared in the methods that have both. The methods disagree on it if two put it in opposite orders, each by more than any stated margin, and it's otherwise too close to tell if one is within that margin. Signs are counted likewise. A percentage is null where the mean size is within the margin. Agreement between methods doesn't show that they're right.", "quantities": [{"quantity": "the energy that passivation takes up, in eV, with atoms exchanged with their elements and the Fermi level at mid-gap in Si₀.₅Ge₀.₅", "methods_and_checks": ["Plane-wave PAW DFT, with waves that fade out about a cutoff of 510 eV and end at 561, the one k-point (¼, ¼, ¼) and 0.01 eV of Gaussian smearing. The meta-GGA r²SCAN and the screened hybrid HSE06 each relaxed all the atoms, at a fixed lattice. The learned potential PET-MAD proposed the forms. Each defect is in its lowest held charge, and a group such as OH is whole unless a note says otherwise. A layer's band edges are calculated apart, in the same functional on a k-mesh, and lined up by the potential at its inner atoms. They are the bulk material's, and lack a thin layer's confinement, though a monolayer's are those of the lone sheet. A crystal's have r²SCAN's shift from spin–orbit coupling, which nothing else has, and a glass's lie in the tails of its bands. Against 10 measured activation energies of H₂'s reaction with dangling bonds and of the H's loss, with zero-point terms, HSE06 was 0.35 eV off on average (16% of their size). That missed our marks, but beat predicting no change between like cases. The others' mean misses were: HISS 0.36 eV (17%), r²SCAN 0.39 eV (18%). At the Si and Ge of a channel, its barriers counted from H₂ in the gas were on average 0.33 eV too low (21%), and its energies to free an H atom 0.48 eV too high (18%). Some of the measured barriers count from H₂ dissolved in the oxide, which could move that first error by 0.1 eV (6%) either way. Those are all in Si, SiGe, SiC or SiO₂, and no other material's, passivant's or step's energy was checked. r²SCAN's anharmonic X–H stretches were on average 2.6% from 12 measured ones, some of them on free surfaces. That failed our check, as it did no better between like cases than predicting no change. Against 10 measured levels of dangling bonds at Si and SiC under SiO₂, HSE06 was 0.58 eV off on average (28% of the gap). That failed our check, as it did no better between like cases than predicting no change. On Si its +1/0 levels were on average 0.31 eV too low (28%), and its 0/−1 levels 0.13 eV too high (12%). On SiC those of a C adatom over a second-layer C, which may not be the measured centre, were 2.01 eV too high (62%). Against 46 measured levels of main-group defects in bulk crystals, placed in the middle of such stacks' channels, HSE06 gave a value for 43, and was 0.13 eV off on average (7% of the gap). That missed our marks, but beat predicting no change between like cases. Against 24 measured levels of transition metals placed likewise, HSE06 was 0.18 eV off on average (13% of the gap). That passed our check. Against 9 measured levels in insulators, which are less surely assigned, HSE06 gave a value for 7, and was 0.54 eV off on average (8% of the insulator's calculated gap), mostly too low. That missed our marks, but beat predicting no change between like cases. Against 36 measured valence offsets at insulators, HSE06 was 0.73 eV off on average (36% of their size), mostly too low. That missed our marks, but beat predicting no change between like cases. HSE06's isotropic hyperfine couplings were a median of 22% from 9 measured ones. That missed our marks, but beat predicting no change between like cases. For SiO₂ on relaxed Si₀.₅Ge₀.₅(001), the HSE06 barrier for electrons from Si₀.₅Ge₀.₅ into amorphous SiO₂, as a mean over its interfaces, is 0.82 eV (27%) under one laboratory's measurement. "], "members": [{"member": "a dangling bond on Ge, backed by two Si and one Ge, at H106, 0.9 Å into the Si₀.₅Ge₀.₅ from interface 1, relaxed Si₀.₅Ge₀.₅(001) under SiO₂", "note": "At mid-gap HSE06 has the charge −1 when bare, and 0 with the passivant.", "HSE06": -0.34, "HISS": -0.47, "r²SCAN": -0.36}, {"member": "a dangling bond on Ge, backed by two Si and one Ge, at H107, 1.4 Å into the Si₀.₅Ge₀.₅ from interface 1, relaxed Si₀.₅Ge₀.₅(001) under SiO₂", "note": "With the passivant: In HSE06's charge +2 and +1 every held start rebonded, so that the defect left the site at which it was made, or spread into the glass. A level to a charge that stayed includes that rearrangement, which needn't be undone when the carrier returns.", "HSE06": -0.57, "HISS": -0.53, "r²SCAN": -0.66}, {"member": "a dangling bond on Ge, backed by two Si and one Ge, at H109, 0.5 Å into the Si₀.₅Ge₀.₅ from interface 2, relaxed Si₀.₅Ge₀.₅(001) under SiO₂", "note": "At mid-gap HSE06 has the charge −1 when bare, and 0 with the passivant.", "HSE06": -0.58, "HISS": -0.7, "r²SCAN": -0.6}], "agreement": {"margin": 0.05, "all methods": {"on_each_member's_sign": {"agree": 3, "disagree": 0}, "on_each_pair's_order": {"agree": 2, "disagree": 1}}, "HISS against HSE06": {"on_each_member's_sign": {"agree": 3, "disagree": 0}, "on_each_pair's_order": {"agree": 2, "disagree": 0, "too_close_to_tell": 1}, "mean_difference": -0.07, "mean_absolute_difference_as_percent_of_the_mean_size": 19.5, "mean_absolute_difference_in_changes_between_members_as_percent_of_their_mean_size": 70.8}, "r²SCAN against HSE06": {"on_each_member's_sign": {"agree": 3, "disagree": 0}, "on_each_pair's_order": {"agree": 2, "disagree": 0, "too_close_to_tell": 1}, "mean_difference": -0.0433, "mean_absolute_difference_as_percent_of_the_mean_size": 8.7, "mean_absolute_difference_in_changes_between_members_as_percent_of_their_mean_size": 29.2}}}, {"quantity": "the level 0/−1 with the passivant, in eV over the valence edge of Si₀.₅Ge₀.₅", "methods_and_checks": ["Plane-wave PAW DFT, with waves that fade out about a cutoff of 510 eV and end at 561, the one k-point (¼, ¼, ¼) and 0.01 eV of Gaussian smearing. The meta-GGA r²SCAN and the screened hybrid HSE06 each relaxed all the atoms, at a fixed lattice. The learned potential PET-MAD proposed the forms. Each defect is in its lowest held charge, and a group such as OH is whole unless a note says otherwise. A layer's band edges are calculated apart, in the same functional on a k-mesh, and lined up by the potential at its inner atoms. They are the bulk material's, and lack a thin layer's confinement, though a monolayer's are those of the lone sheet. A crystal's have r²SCAN's shift from spin–orbit coupling, which nothing else has, and a glass's lie in the tails of its bands. Against 10 measured activation energies of H₂'s reaction with dangling bonds and of the H's loss, with zero-point terms, HSE06 was 0.35 eV off on average (16% of their size). That missed our marks, but beat predicting no change between like cases. The others' mean misses were: HISS 0.36 eV (17%), r²SCAN 0.39 eV (18%). At the Si and Ge of a channel, its barriers counted from H₂ in the gas were on average 0.33 eV too low (21%), and its energies to free an H atom 0.48 eV too high (18%). Some of the measured barriers count from H₂ dissolved in the oxide, which could move that first error by 0.1 eV (6%) either way. Those are all in Si, SiGe, SiC or SiO₂, and no other material's, passivant's or step's energy was checked. r²SCAN's anharmonic X–H stretches were on average 2.6% from 12 measured ones, some of them on free surfaces. That failed our check, as it did no better between like cases than predicting no change. Against 10 measured levels of dangling bonds at Si and SiC under SiO₂, HSE06 was 0.58 eV off on average (28% of the gap). That failed our check, as it did no better between like cases than predicting no change. On Si its +1/0 levels were on average 0.31 eV too low (28%), and its 0/−1 levels 0.13 eV too high (12%). On SiC those of a C adatom over a second-layer C, which may not be the measured centre, were 2.01 eV too high (62%). Against 46 measured levels of main-group defects in bulk crystals, placed in the middle of such stacks' channels, HSE06 gave a value for 43, and was 0.13 eV off on average (7% of the gap). That missed our marks, but beat predicting no change between like cases. Against 24 measured levels of transition metals placed likewise, HSE06 was 0.18 eV off on average (13% of the gap). That passed our check. Against 9 measured levels in insulators, which are less surely assigned, HSE06 gave a value for 7, and was 0.54 eV off on average (8% of the insulator's calculated gap), mostly too low. That missed our marks, but beat predicting no change between like cases. Against 36 measured valence offsets at insulators, HSE06 was 0.73 eV off on average (36% of their size), mostly too low. That missed our marks, but beat predicting no change between like cases. HSE06's isotropic hyperfine couplings were a median of 22% from 9 measured ones. That missed our marks, but beat predicting no change between like cases. For SiO₂ on relaxed Si₀.₅Ge₀.₅(001), the HSE06 barrier for electrons from Si₀.₅Ge₀.₅ into amorphous SiO₂, as a mean over its interfaces, is 0.82 eV (27%) under one laboratory's measurement. "], "members": [{"member": "a dangling bond on Ge, backed by two Si and one Ge, at H106, 0.9 Å into the Si₀.₅Ge₀.₅ from interface 1, relaxed Si₀.₅Ge₀.₅(001) under SiO₂", "note": "In HSE06 these two charges are never the lowest together.", "HSE06": 1.1, "HISS": 1.27, "TASK": 0.82, "r²SCAN": 0.76}, {"member": "a dangling bond on Ge, backed by two Si and one Ge, at H107, 1.4 Å into the Si₀.₅Ge₀.₅ from interface 1, relaxed Si₀.₅Ge₀.₅(001) under SiO₂", "note": "With the passivant: In HSE06's charge +2 and +1 every held start rebonded, so that the defect left the site at which it was made, or spread into the glass. A level to a charge that stayed includes that rearrangement, which needn't be undone when the carrier returns.", "HSE06": 1.15, "HISS": 1.39, "TASK": 0.97, "r²SCAN": 0.84}, {"member": "a dangling bond on Ge, backed by two Si and one Ge, at H109, 0.5 Å into the Si₀.₅Ge₀.₅ from interface 2, relaxed Si₀.₅Ge₀.₅(001) under SiO₂", "HSE06": 0.94, "HISS": 1.08, "TASK": 0.52, "r²SCAN": 0.59}], "agreement": {"margin": 0.05, "HISS against HSE06": {"on_each_member's_sign": {"agree": 3, "disagree": 0}, "on_each_pair's_order": {"agree": 2, "disagree": 0, "too_close_to_tell": 1}, "mean_difference": 0.183, "mean_absolute_difference_as_percent_of_the_mean_size": 17.2, "mean_absolute_difference_in_changes_between_members_as_percent_of_their_mean_size": 47.6}, "TASK against HSE06": {"on_each_member's_sign": {"agree": 3, "disagree": 0}, "on_each_pair's_order": {"agree": 2, "disagree": 0, "too_close_to_tell": 1}, "mean_difference": -0.293, "mean_absolute_difference_as_percent_of_the_mean_size": 27.6, "mean_absolute_difference_in_changes_between_members_as_percent_of_their_mean_size": 114.3}, "r²SCAN against HSE06": {"on_each_member's_sign": {"agree": 3, "disagree": 0}, "on_each_pair's_order": {"agree": 2, "disagree": 0, "too_close_to_tell": 1}, "mean_difference": -0.333, "mean_absolute_difference_as_percent_of_the_mean_size": 31.3, "mean_absolute_difference_in_changes_between_members_as_percent_of_their_mean_size": 19.0}}}, {"quantity": "the level −1/−2 with the passivant, in eV over the valence edge of Si₀.₅Ge₀.₅", "methods_and_checks": ["Plane-wave PAW DFT, with waves that fade out about a cutoff of 510 eV and end at 561, the one k-point (¼, ¼, ¼) and 0.01 eV of Gaussian smearing. The meta-GGA r²SCAN and the screened hybrid HSE06 each relaxed all the atoms, at a fixed lattice. The learned potential PET-MAD proposed the forms. Each defect is in its lowest held charge, and a group such as OH is whole unless a note says otherwise. A layer's band edges are calculated apart, in the same functional on a k-mesh, and lined up by the potential at its inner atoms. They are the bulk material's, and lack a thin layer's confinement, though a monolayer's are those of the lone sheet. A crystal's have r²SCAN's shift from spin–orbit coupling, which nothing else has, and a glass's lie in the tails of its bands. Against 10 measured activation energies of H₂'s reaction with dangling bonds and of the H's loss, with zero-point terms, HSE06 was 0.35 eV off on average (16% of their size). That missed our marks, but beat predicting no change between like cases. The others' mean misses were: HISS 0.36 eV (17%), r²SCAN 0.39 eV (18%). At the Si and Ge of a channel, its barriers counted from H₂ in the gas were on average 0.33 eV too low (21%), and its energies to free an H atom 0.48 eV too high (18%). Some of the measured barriers count from H₂ dissolved in the oxide, which could move that first error by 0.1 eV (6%) either way. Those are all in Si, SiGe, SiC or SiO₂, and no other material's, passivant's or step's energy was checked. r²SCAN's anharmonic X–H stretches were on average 2.6% from 12 measured ones, some of them on free surfaces. That failed our check, as it did no better between like cases than predicting no change. Against 10 measured levels of dangling bonds at Si and SiC under SiO₂, HSE06 was 0.58 eV off on average (28% of the gap). That failed our check, as it did no better between like cases than predicting no change. On Si its +1/0 levels were on average 0.31 eV too low (28%), and its 0/−1 levels 0.13 eV too high (12%). On SiC those of a C adatom over a second-layer C, which may not be the measured centre, were 2.01 eV too high (62%). Against 46 measured levels of main-group defects in bulk crystals, placed in the middle of such stacks' channels, HSE06 gave a value for 43, and was 0.13 eV off on average (7% of the gap). That missed our marks, but beat predicting no change between like cases. Against 24 measured levels of transition metals placed likewise, HSE06 was 0.18 eV off on average (13% of the gap). That passed our check. Against 9 measured levels in insulators, which are less surely assigned, HSE06 gave a value for 7, and was 0.54 eV off on average (8% of the insulator's calculated gap), mostly too low. That missed our marks, but beat predicting no change between like cases. Against 36 measured valence offsets at insulators, HSE06 was 0.73 eV off on average (36% of their size), mostly too low. That missed our marks, but beat predicting no change between like cases. HSE06's isotropic hyperfine couplings were a median of 22% from 9 measured ones. That missed our marks, but beat predicting no change between like cases. For SiO₂ on relaxed Si₀.₅Ge₀.₅(001), the HSE06 barrier for electrons from Si₀.₅Ge₀.₅ into amorphous SiO₂, as a mean over its interfaces, is 0.82 eV (27%) under one laboratory's measurement. "], "members": [{"member": "a dangling bond on Ge, backed by two Si and one Ge, at H106, 0.9 Å into the Si₀.₅Ge₀.₅ from interface 1, relaxed Si₀.₅Ge₀.₅(001) under SiO₂", "note": "In HSE06 these two charges are never the lowest together.", "HSE06": 1.01, "HISS": 1.25, "TASK": 0.89, "r²SCAN": 0.75}, {"member": "a dangling bond on Ge, backed by two Si and one Ge, at H107, 1.4 Å into the Si₀.₅Ge₀.₅ from interface 1, relaxed Si₀.₅Ge₀.₅(001) under SiO₂", "note": "With the passivant: In HSE06's charge +2 and +1 every held start rebonded, so that the defect left the site at which it was made, or spread into the glass. A level to a charge that stayed includes that rearrangement, which needn't be undone when the carrier returns.", "HSE06": 1.17, "HISS": 1.45, "TASK": 1.09, "r²SCAN": 0.89}, {"member": "a dangling bond on Ge, backed by two Si and one Ge, at H109, 0.5 Å into the Si₀.₅Ge₀.₅ from interface 2, relaxed Si₀.₅Ge₀.₅(001) under SiO₂", "HSE06": 0.96, "HISS": 1.26, "TASK": 0.82, "r²SCAN": 0.71}], "agreement": {"margin": 0.05, "HISS against HSE06": {"on_each_member's_sign": {"agree": 3, "disagree": 0}, "on_each_pair's_order": {"agree": 2, "disagree": 0, "too_close_to_tell": 1}, "mean_difference": 0.273, "mean_absolute_difference_as_percent_of_the_mean_size": 26.1, "mean_absolute_difference_in_changes_between_members_as_percent_of_their_mean_size": 28.6}, "TASK against HSE06": {"on_each_member's_sign": {"agree": 3, "disagree": 0}, "on_each_pair's_order": {"agree": 2, "disagree": 0, "too_close_to_tell": 1}, "mean_difference": -0.113, "mean_absolute_difference_as_percent_of_the_mean_size": 10.8, "mean_absolute_difference_in_changes_between_members_as_percent_of_their_mean_size": 28.6}, "r²SCAN against HSE06": {"on_each_member's_sign": {"agree": 3, "disagree": 0}, "on_each_pair's_order": {"agree": 2, "disagree": 0, "too_close_to_tell": 1}, "mean_difference": -0.263, "mean_absolute_difference_as_percent_of_the_mean_size": 25.2, "mean_absolute_difference_in_changes_between_members_as_percent_of_their_mean_size": 14.3}}}]}